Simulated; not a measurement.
{"formula": "Ca2ScZn3", "space_group": "Cmmm", "property": "relaxed structure and formation energy", "method": {"name": "r²SCAN", "program": "dft", "known_error": "On alloys and other crystals with few anions or none in our tests, it missed measured formation enthalpies by 0.05 eV per atom and volumes by 1.5% on average. Its competing phases and elements may have used any of our builds. Put on one zero, their energies agreed within 0.13 meV per atom in nine of ten, but about one magnetic run in fifty ended in another state."}, "notes": ["A learned potential took the relaxation's first steps, and DFT finished it. No distortion of lower symmetry was looked for, except any that an order of spins or orbitals brings, so the crystal may be unstable against one.", "The hull is built from a list of measured and predicted phases of these elements, in the same method. Most of those were relaxed by a learned potential and then loosely by DFT, which in a few left the potential's cell as it was.", "In our tests the cohesive energies of 22 transition metals missed by 0.4 eV per atom on average, and a compound carries its elements' errors in proportion.", "The states at the Fermi level are averaged over about 0.1 eV.", "A label such as Ca1 counts that element's sites, in the structure's order.", "The formation energy is relative to fcc Ca, hcp Sc (ferromagnetic in r²SCAN, unlike the real metal; the moments lower that metal by about 40 meV per Sc atom) and hcp Zn.", "Our list of phases has no other structure of this formula, so none was compared."], "values": {"formation_energy_eV_per_atom": -0.271, "energy_above_hull_meV_per_atom": 33, "cohesive_energy_eV_per_atom": 2.37, "band_gap_eV": 0.0, "states_at_fermi_level_per_eV_per_atom": 0.57, "unenhanced_sommerfeld_coefficient_mJ_per_K2_per_mol_of_atoms": 1.34, "density_g_per_cm3": 4.02, "volume_Å3_per_atom": 22.1, "magnetic_order": "none", "dimensions_of_bonding": 3, "is_polar": false, "nearest_neighbours_Å": {"Sc–Zn": 2.83, "Ca–Zn": 2.96}, "neighbours": {"Ca1": "8 Zn (4 at 3.16 and 4 at 3.32 Å) and 6 Ca (4 at 3.52 and 2 at 3.53 Å)", "Ca2": "8 Zn (4 at 2.96 and 4 at 3.03 Å), 2 Ca at 3.53 Å and 4 Sc at 3.53 Å", "Ca3": "8 Zn (2 at 3.15, 2 at 3.16 and 4 at 3.22 Å), 4 Ca (2 at 3.52 and 2 at 3.58 Å) and 2 Sc at 3.53 Å", "Sc": "8 Zn (2 at 2.83, 4 at 2.91 and 2 at 2.96 Å), 4 Ca at 3.53 Å and 2 Sc at 3.55 Å", "Zn1": "6 Ca (2 at 2.96, 2 at 3.15 and 2 at 3.16 Å), 2 Sc at 2.96 Å and 1 Zn at 3.17 Å", "Zn2": "3 Sc (1 at 2.83 and 2 at 2.91 Å), 1 Zn at 3.00 Å and 5 Ca at 3.03 to 3.32 Å"}, "lowest_mixture_of_other_formulas": [{"formula": "CaZn", "space_group": "Pnma", "share_of_atoms": 0.667, "formation_energy_eV_per_atom": -0.252, "structure_is_by_analogy": true}, {"formula": "ScZn", "space_group": "Pm-3m", "share_of_atoms": 0.333, "formation_energy_eV_per_atom": -0.407, "structure_is_from": "the Materials Project"}], "energy_above_that_mixture_meV_per_atom": 33}, "structure": {"cell": {"a": 4.989, "b": 15.065, "c": 7.059}, "sites": [["Ca", "2a", 0, 0, 0], ["Ca", "2d", 0, 0, 0.5], ["Ca", "4i", 0, 0.3351, 0], ["Sc", "4j", 0, 0.3338, 0.5], ["Zn", "4l", 0, 0.5, 0.2752], ["Zn", "8n", 0, 0.1747, 0.2876]], "relaxed_in": "r²SCAN", "before_relaxation": {"source": "a calculated one from the Alexandria database", "space_group": "Cmmm", "cell": {"a": 5.023, "b": 15.119, "c": 7.12}, "sites": [["Ca", "2a", 0, 0, 0], ["Ca", "2d", 0, 0, 0.5], ["Ca", "4i", 0, 0.3347, 0], ["Sc", "4j", 0, 0.3338, 0.5], ["Zn", "4l", 0, 0.5, 0.2713], ["Zn", "8n", 0, 0.1747, 0.2844]]}}, "notes_on_the_results": {"notes": ["No lower state came from starting with parallel or opposed spins."]}, "run_times": {"relaxation_and_ground_state": ["The learned potential PET-MAD, first guess at the structure, which DFT may not use (12 atoms): 10 s on 4 vCPUs (AMD EPYC).", "r²SCAN single point, 8 runs (12 atoms): from 12 s (144 k-points, light settings) to 37 s (144 k-points, spin-polarised, light settings) on 4 vCPUs (AMD EPYC), summing to 3.2 min.", "r²SCAN single point, 4 runs (24 atoms, spin-polarised, light settings): from 12 s to 17 s (both of those: 80 k-points) on 16 vCPUs (AMD EPYC), summing to 58 s.", "r²SCAN relaxation, 2 runs (12 atoms): 10 s (144 k-points, 5 steps) and 15 s (320 k-points, 4 steps) on 16 vCPUs (AMD EPYC).", "r²SCAN single point with band energies (12 atoms, 162 k-points, bands at 190 k-points): 13 s on 16 vCPUs (AMD EPYC).", "Together these used 39 vCPU-minutes."]}}